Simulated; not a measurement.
{"formula": "CuAlTeSe", "space_group": "Cc", "property": "point defect", "of": {"defect": "N on Se's site"}, "method": {"name": "HSE06 supercell at one k-point, with the atoms held where r²SCAN left them after a search in PBEsol, and corrected for its size", "program": "VASP 6.6.1, with our DFT code for the band gap and the permittivities, and pydefect 0.10.1 for the correction"}, "notes": ["Charges from +1 to −1 were calculated, in a supercell of 48 atoms whose images lie 10.8 Å apart. There, at one mean-value k-point, away from Γ, VASP relaxed eight defect structures with PBEsol, and then, with r²SCAN, the best at each charge that the defect held. A relaxation stops, often at its first step in the second functional, once it is predicted to gain under 4 meV more in the first or 8 meV in the second, and that gain is counted. One that runs out of steps may have up to 50 meV left. The size correction (after Kumagai and Oba) uses a static permittivity of 9.6 to 9.9 by axis.", "Only the nearest neighbours are listed, so longer bonds may be left out.", "A shallow level's depth isn't the hybrid's own, since the model takes its mass and permittivity from the study in r²SCAN.", "The remaining notes are on the crystal's structure and ground state.", "r²SCAN puts Cu's and Ag's filled d levels too high, so such a compound's gap is typically 0.6 to 1.1 eV too narrow, and can close."], "values": {"host_band_gap_eV": 2.16, "stable_charges": [0, -1], "transition_levels": [{"charges": "0/-1", "above_valence_band_eV": 0.07, "below_conduction_band_eV": 2.09, "kind": "shallow acceptor"}]}, "structure": {"cell": {"a": 8.228, "b": 8.225, "c": 7.037, "beta": 124.99}, "sites": [["Cu", "4a", 0, 0.1375, 0], ["Al", "4a", 0.0245, 0.3869, 0.499], ["Te", "4a", 0.1355, 0.1218, 0.7498], ["Se", "4a", 0.1385, 0.3758, 0.2491]], "relaxed_in": "r²SCAN", "starting_structure": "a calculated one from the Open Quantum Materials Database"}, "ground_state": {"method": "r²SCAN", "program": "our DFT code", "energy_above_hull_meV_per_atom": 16, "magnetic_order": "none"}, "notes_on_the_results": {"notes": ["VASP then ran HSE06 on two of the defect's structures and on the perfect cell, with the atoms held. Those are the states that were stable in r²SCAN or might become so, and the hybrid hasn't tested any other charge. The valence-band top is the perfect cell's highest level, moved by r²SCAN's step from its k-point to the true top, and the gap of 2.2 eV is HSE06's by our DFT code. These values leave out spin–orbit coupling, which narrows the ground state's gap by 0.05 eV.", "As the Fermi level rises through the gap, the defect's charge goes from 0 to −1. (0/−1) is shallow: no deeper state of its hole was found, and a hydrogen-like model with a calculated band mass of 0.47 free-electron masses binds it by roughly 0.068 eV. No positive state was found to be stable in the gap.", "Counting from the valence-band top, the study from r²SCAN's energies, in the same gap, has (0/−1) shallow, about 0.068 eV from the valence-band top by a hydrogen-like model.", "At a charge of −1, it has 2 Al at 1.84 Å and 2 Cu at 2.00 Å, where Se had 2 Al at 2.43 Å and 2 Cu at 2.44 Å, and lies 0.3 Å off the site."], "on_the_method": {"known_error": "Only two deep acceptors' levels were checked, which were 0.06 and 0.13 eV deeper than measured."}}, "run_times": {"this_property": ["Our DFT code, r²SCAN single point (8 atoms, 60 k-points): 10 s on 4 vCPUs (Intel Xeon).", "Our DFT code, HSE06 single point with band energies (8 atoms, 60 k-points, bands at 3 k-points): 89 s on 16 vCPUs (Intel Xeon).", "Our DFT code, r²SCAN single point with band energies (8 atoms, 100 k-points, bands at 4 k-points): 20 s on 4 vCPUs (Intel Xeon).", "Our DFT code, r²SCAN DFPT Γ-point phonons, permittivity and Born charges with their ground state (8 atoms, 75 k-points, 320-point k-mesh for the density and further k-points of its own for the field's response): 83 s on 16 vCPUs (AMD EPYC).", "pydefect, finite-size charge corrections, 8 runs: 2 to 3 s each on 4 vCPUs, summing to 20 s.", "Its runs, timed or not, include those on the perfect crystal, and the semilocal search for the defect's structures."]}}